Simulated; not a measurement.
{"conductor": "NiAl (CsCl type)", "boundary": "Σ3 (111)[1-10] symmetric tilt boundary", "disorientation_deg": 60.0, "guest": "Ru in place of Ni", "series": ["The resistance that guests add to the Σ3 (111)[1-10] symmetric tilt boundary of NiAl (CsCl type)", "The resistance that Ru adds to conductors' grain boundaries"], "method": "Landauer transmission at zero bias between two semi-infinite perfect crystals, from plane-wave PAW DFT in our DFT code, in r²SCAN, PBEsol and LAK (the meta-GGA of Lebeda, Aschebrock and Kümmel), all on one structure. The junction's potential comes from a slab of 61 atoms, with about 15 Å or more of each crystal, k-points that span 38 Å or more, a Gaussian smearing of 0.1 eV and no search for lower electronic states. Each crystal's potential comes from a bulk run of its own. The plane waves fade out smoothly around 480 eV in r²SCAN, 360 eV in PBEsol and 570 eV in LAK. The conductance per area, G, is averaged over the electrons' energies at 300 K, with the atoms at rest, and is summed over 1,355 inequivalent k-points in r²SCAN, which the program refined. With G₁ and G₂ the perfect crystals' ballistic conductances, the specific resistance is 1/G − (1/G₁ + 1/G₂)/2, a formula that takes the arriving electrons' directions to be randomised. 1 fΩ m² is 10⁻¹⁵ Ω m². Those sizes and methods are of the cell with 7.04 guests per nm². The clean boundary has the same cutoffs, in its own repeat.", "structure_found_by": "The clean boundary is flat, ordered and at 0 K. 665 trials on interatomic potentials, ranked by the learned potential PET-MAD, proposed its forms, at the crystal's own composition. r²SCAN relaxed the best in a periodic bicrystal, whose boundaries are about 14 Å apart, and this is the lowest that ended soundly, or the simplest that ties with it. It was then set between two perfect crystals at r²SCAN's lattice, which were held at the offset of that bicrystal's grains, and r²SCAN relaxed the 21 Å between them again, in a slab with about 7 Å or more of each. At 1.76 guests per nm², a learned potential proposed the guest's sites, r²SCAN relaxed 2 of them, and the lowest sound one was taken. Each denser cell starts from that site in a smaller repeat, with no new search, so it needn't be the lowest form at its coverage, and whether it would form wasn't calculated. Every cell was relaxed as a bicrystal with guests at one of its two boundaries, whose grains could part and slide, and then between perfect crystals as the clean one was. The guests are an ordered array, and not a random one. The dilute guest had no moment over 0.1 μB, so no cell has spin.", "tests": "On 15 ordered grain boundaries in 11 conductors, 25 Å of each crystal in the slab changed the resistance by at most 0.5%. Relaxing a region about 10 Å thicker around each of those boundaries changed its resistance by at most 2%. As a second code, SIESTA with TBtrans repeated 200 of our smaller ordered boundaries in PBEsol, on the same structures and by the same formula. Of those, 95 had a guest, and 183 were drawn at random. It gave no result on 2 more. Our DFT code's whole resistance differed from SIESTA's by a median 1.3%, and by at most 20%. In seven null tests, in which the guest was the host's own atom in a shaken supercell, the resistance came within 1.5% of the clean boundary's, and our margin for a real change is twice that. Without the refined run, what the guests add in the main method moved by a median 0.2% of the clean boundary's resistance, and by at most 3%, in 51 cells of 19 cases. A null test at copper's coherent twin was then 3.6% off, so without that run the margin is 7% at a boundary that reflects under a tenth.", "lab_check": "We found no usable measurement of what a known amount of an impurity adds to a boundary's resistance. On elemental metals' clean boundaries this method missed its lab check, as in earlier studies, since real polycrystals resisted up to several times as much.", "the_dilute_site": {"about": "In r²SCAN, PBEsol and RPBE, on r²SCAN's structures, scaled to each method's lattice, at a fixed length and at 0 K. A negative energy favours the boundary over the guest's lowest such site in the bulk. In 20 tests, twice the area moved such an energy by about 0.04 eV on average (3 to 6% of the mean size), and by 0.2 eV at most. The lab check above isn't of these energies.", "sort": "in place of Ni", "distance_from_the_boundary's_plane_A": 2.64, "segregation_energy_eV": {"r²SCAN": -0.18, "PBEsol": -0.16, "RPBE": -0.13}}, "by_coverage": [{"guests_per_nm2": 1.76, "guests'_spacing_along_their_rows_and_between_those_A": [8.1, 7.0], "doubts": ["Some of these results are doubtful; see the notes after them."], "results": {"r²SCAN": {"specific_resistance_fOhm_m2": 0.809, "conductance_per_fOhm_m2": 0.5766, "perfect_crystal's_ballistic_conductance_per_fOhm_m2": 1.08, "percent_of_channels_reflected": 46.6, "program's_estimate_of_the_k_sum's_error_in_the_conductance_percent": 0.6}, "PBEsol": {"specific_resistance_fOhm_m2": 0.787, "conductance_per_fOhm_m2": 0.5851, "perfect_crystal's_ballistic_conductance_per_fOhm_m2": 1.08, "percent_of_channels_reflected": 46.1, "program's_estimate_of_the_k_sum's_error_in_the_conductance_percent": 0.6}, "LAK": {"specific_resistance_fOhm_m2": 0.835, "conductance_per_fOhm_m2": 0.5677, "perfect_crystal's_ballistic_conductance_per_fOhm_m2": 1.08, "percent_of_channels_reflected": 47.4, "program's_estimate_of_the_k_sum's_error_in_the_conductance_percent": 0.7}}, "clean_boundary's_specific_resistance_fOhm_m2": {"r²SCAN": 0.7, "PBEsol": 0.679, "LAK": 0.718}, "added_resistance_fOhm_m2": {"r²SCAN": 0.109, "PBEsol": 0.108, "LAK": 0.117}, "added_as_percent_of_the_clean": {"r²SCAN": 16, "PBEsol": 16, "LAK": 16}, "agreement": "All 3 methods with a value have it raise the resistance, by 16%.", "in_r²SCAN": {"guest's_neighbours_within_1.25_times_its_shortest_bonds_A": {"Al": [2.52, 2.52, 2.52, 2.52, 2.52, 2.52, 2.53, 2.64], "Ni": [2.78, 2.78, 2.78, 2.87, 2.87, 2.87]}, "widening_over_the_clean_boundary_A": 0.02, "grains'_slide_from_the_start_A": 0.0, "largest_change_in_a_distance_under_3.5_A_from_the_start_A": 0.02, "guest's_Bader_charge_e": -2.92}, "notes_on_the_results": {"doubts": ["In r²SCAN and PBEsol and LAK this cell or the clean one lacks the second, refined self-consistent run, so their difference is less sure."]}}, {"guests_per_nm2": 3.52, "guests'_spacing_along_their_rows_and_between_those_A": [4.0, 7.0], "doubts": ["Some of these results are doubtful; see the notes after them."], "results": {"r²SCAN": {"specific_resistance_fOhm_m2": 0.903, "conductance_per_fOhm_m2": 0.547, "perfect_crystal's_ballistic_conductance_per_fOhm_m2": 1.08, "percent_of_channels_reflected": 49.4, "program's_estimate_of_the_k_sum's_error_in_the_conductance_percent": 0.7}, "PBEsol": {"specific_resistance_fOhm_m2": 0.871, "conductance_per_fOhm_m2": 0.5577, "perfect_crystal's_ballistic_conductance_per_fOhm_m2": 1.08, "percent_of_channels_reflected": 48.6, "program's_estimate_of_the_k_sum's_error_in_the_conductance_percent": 0.7}, "LAK": {"specific_resistance_fOhm_m2": 0.937, "conductance_per_fOhm_m2": 0.5364, "perfect_crystal's_ballistic_conductance_per_fOhm_m2": 1.08, "percent_of_channels_reflected": 50.3, "program's_estimate_of_the_k_sum's_error_in_the_conductance_percent": 0.7}}, "clean_boundary's_specific_resistance_fOhm_m2": {"r²SCAN": 0.7, "PBEsol": 0.679, "LAK": 0.718}, "added_resistance_fOhm_m2": {"r²SCAN": 0.204, "PBEsol": 0.192, "LAK": 0.219}, "added_as_percent_of_the_clean": {"r²SCAN": 29, "PBEsol": 28, "LAK": 31}, "agreement": "All 3 methods with a value have it raise the resistance, by 28% to 31%.", "in_r²SCAN": {"guest's_neighbours_within_1.25_times_its_shortest_bonds_A": {"Al": [2.51, 2.51, 2.52, 2.52, 2.52, 2.52, 2.54, 2.65], "Ni": [2.78, 2.78, 2.79, 2.87, 2.88, 2.88]}, "widening_over_the_clean_boundary_A": 0.05, "grains'_slide_from_the_start_A": 0.01, "largest_change_in_a_distance_under_3.5_A_from_the_start_A": 0.06, "guest's_Bader_charge_e": -2.86}, "notes_on_the_results": {"doubts": ["In r²SCAN and PBEsol and LAK this cell or the clean one lacks the second, refined self-consistent run, so their difference is less sure."]}}, {"guests_per_nm2": 7.04, "guests'_spacing_along_their_rows_and_between_those_A": [4.0, 3.5], "doubts": ["Some of these results are doubtful; see the notes after them."], "results": {"r²SCAN": {"specific_resistance_fOhm_m2": 1.1, "conductance_per_fOhm_m2": 0.4931, "perfect_crystal's_ballistic_conductance_per_fOhm_m2": 1.08, "percent_of_channels_reflected": 54.4, "program's_estimate_of_the_k_sum's_error_in_the_conductance_percent": 0.6}, "PBEsol": {"specific_resistance_fOhm_m2": 1.04, "conductance_per_fOhm_m2": 0.5097, "perfect_crystal's_ballistic_conductance_per_fOhm_m2": 1.08, "percent_of_channels_reflected": 53.0, "program's_estimate_of_the_k_sum's_error_in_the_conductance_percent": 0.5}, "LAK": {"specific_resistance_fOhm_m2": 1.19, "conductance_per_fOhm_m2": 0.4728, "perfect_crystal's_ballistic_conductance_per_fOhm_m2": 1.08, "percent_of_channels_reflected": 56.1, "program's_estimate_of_the_k_sum's_error_in_the_conductance_percent": 0.6}}, "clean_boundary's_specific_resistance_fOhm_m2": {"r²SCAN": 0.7, "PBEsol": 0.679, "LAK": 0.718}, "added_resistance_fOhm_m2": {"r²SCAN": 0.404, "PBEsol": 0.36, "LAK": 0.47}, "added_as_percent_of_the_clean": {"r²SCAN": 58, "PBEsol": 53, "LAK": 65}, "agreement": "All 3 methods with a value have it raise the resistance, by 53% to 65%.", "in_r²SCAN": {"guest's_neighbours_within_1.25_times_its_shortest_bonds_A": {"Al": [2.51, 2.51, 2.51, 2.52, 2.52, 2.52, 2.55, 2.67], "Ni": [2.79, 2.79, 2.79, 2.89, 2.89, 2.89]}, "widening_over_the_clean_boundary_A": 0.12, "grains'_slide_from_the_start_A": 0.02, "largest_change_in_a_distance_under_3.5_A_from_the_start_A": 0.06, "guest's_Bader_charge_e": -2.76}, "notes_on_the_results": {"doubts": ["In r²SCAN and PBEsol and LAK this cell or the clean one lacks the second, refined self-consistent run, so their difference is less sure."]}}], "the_boundary": {"about": "In r²SCAN, for the clean boundary in the periodic bicrystal. A bond joins unlike atoms within 3.1 Å. An atom is disturbed if its neighbours lie, as a root mean square, over a tenth of the shortest bond from their places in either grain.", "lattice_constants_A": [2.864, 2.864, 2.864], "energy_J_m2": 0.834, "excess_volume_A3_per_A2": 0.34, "repeat's_area_A2": 14.2, "the_boundary's_plane_is": "a mirror", "disturbed_atoms_per_nm2": 35.2, "net_bonds_missing_per_nm2": 14.1, "shortest_distances_A": {"bicrystal": {"Al–Al": 2.83, "Al–Ni": 2.34, "Ni–Ni": 2.36}, "bulk": {"Al–Al": 2.86, "Al–Ni": 2.48, "Ni–Ni": 2.86}}}, "structure_at_7.04_guests_per_nm2": {"guest's_place_among_the_atoms_between_counted_from_0": 9, "repeat_in_the_plane_A": [[4.05, 0.0, 0.0], [2.025, 3.5074, 0.0]], "lower_crystal": {"fills_the_heights_below_A": 3.057, "vectors_A": [[-2.025, 3.5074, 0.0], [-4.05, 0.0, 0.0], [-2.025, 1.1691, 1.6534]], "atoms_A": [["Ni", 3.037, 1.755, 4.297], ["Al", 3.037, 1.755, 6.777]]}, "atoms_between_A": [["Al", 5.063, 2.925, 3.466], ["Ni", 3.038, 1.756, 4.292], ["Al", 1.014, 0.587, 5.129], ["Ni", 5.064, 2.925, 5.933], ["Al", 3.039, 1.757, 6.777], ["Ni", 1.015, 0.588, 7.61], ["Al", 5.065, 2.926, 8.427], ["Ni", 3.041, 1.758, 9.278], ["Al", 1.016, 0.589, 10.078], ["Ru", 5.066, 2.927, 10.98], ["Al", 3.041, 1.758, 11.91], ["Ni", 1.016, 0.589, 12.508], ["Al", 5.067, 2.927, 13.655], ["Ni", 1.017, 0.588, 14.875], ["Al", 3.043, 1.758, 15.43], ["Ni", 5.068, 2.927, 16.28], ["Al", 1.018, 0.589, 17.214], ["Ni", 3.043, 1.758, 17.955], ["Al", 5.069, 2.927, 18.81], ["Ni", 1.019, 0.589, 19.66], ["Al", 3.044, 1.759, 20.455], ["Ni", 5.069, 2.928, 21.303], ["Al", 1.02, 0.59, 22.121], ["Ni", 3.045, 1.759, 22.942], ["Al", 5.07, 2.929, 23.777]], "upper_crystal": {"fills_the_heights_above_A": 24.183, "vectors_A": [[2.025, -3.5074, 0.0], [4.05, 0.0, 0.0], [2.025, -1.1691, 1.6534]], "atoms_A": [["Ni", 3.046, 1.76, 17.982], ["Al", 3.046, 1.76, 20.463]]}}, "run_times": ["r²SCAN relaxation between two leads, in our DFT code, 2 runs (41 atoms): 14 to 121 s each on 16 vCPUs (AMD EPYC, Intel Xeon).", "r²SCAN relaxation of a bicrystal and its third vector, in our DFT code, 2 runs (128 atoms): 12 to 156 s each on 32 vCPUs (AMD EPYC, Intel Xeon).", "r²SCAN relaxation between two leads, in our DFT code, 2 runs (82 to 164 atoms): 99 to 176 s each on 32 vCPUs (Intel Xeon).", "r²SCAN transmission in our DFT code, 2 runs (122 to 244 atoms): 1,010 to 3,688 s each on 32 vCPUs (AMD EPYC).", "PBEsol transmission in our DFT code, 2 runs (122 to 244 atoms): 1,764 to 7,220 s each on 32 vCPUs (Intel Xeon).", "LAK transmission in our DFT code, 2 runs (122 to 244 atoms): 3,389 to 3,650 s each on 32 vCPUs (Intel Xeon).", "r²SCAN transmission in our DFT code, 2 runs (61 atoms): 159 to 1,138 s each on 16 vCPUs (AMD EPYC, Intel Xeon 6975P-C).", "PBEsol transmission in our DFT code, 2 runs (61 atoms): 201 to 1,108 s each on 16 vCPUs (Intel Xeon).", "LAK transmission in our DFT code, 2 runs (61 atoms): 148 to 3,191 s each on 16 vCPUs (AMD EPYC, Intel Xeon).", "r²SCAN relaxation of a bicrystal and its third vector, in our DFT code, 4 runs (32 to 64 atoms): 16 to 151 s each on 16 vCPUs (Intel Xeon)."]}